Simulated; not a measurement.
{"material": "amorphous Si₇₆C₁₆H₈ at 2.123 g/cm³", "family": "covalent amorphous films", "design": {"base": "Si", "second": "C", "second_percent": 16, "third": "H", "third_percent": 8, "fourth": null, "fourth_percent": 0, "packing": 90}, "nominal_atomic_percent": {"C": 16.0, "H": 8.0, "Si": 76.0}, "method": "One cell of this glass, which learned potentials quenched from the melt and DFT then relaxed. One cell's values scatter about the glass's. Springs hindered gas molecules from forming while it was hot, and where there is Si they also hinder any O from bonding to C or H. The density is an input. So fast a quench leaves far more dangling bonds than a real film has, and the composition may really crystallise or unmix. VASP then calculated the cells in r²SCAN+rVV10 at one k-point, without spin. A cell counts as relaxed if no force is over 0.15 eV/Å. A learned potential proposes how the ions follow a strain or a field, and directions in which it slides are pinned. That can leave one cell's modulus a fifth too high. The moduli are Voigt's averages, an upper bound. Neighbours are counted within 0.4 Å of the sum of their covalent radii but not across four-membered rings, and their means are over the atoms other than hydrogen. The mean bond length averages each kind of bond's median, and leaves out bonds to hydrogen. The formation energy is from the elements' crystals and molecules, whose runs had their own cutoff and k-meshes, with no correction. The electrons' responses are plain r²SCAN's. The spectrum is of independent electrons on a finer mesh, with the empty bands raised by HSE06's shift. The index is at 633 nm, from ε∞ in a finite field, with that spectrum's dispersion. A defect's absorption can pull a cell's index below √ε∞.", "check_against_measurements": {"summary": "Against measurements on deposited films, at their measured densities, this method's mean error, and its root-mean-square error in a change, were: Young's modulus 15% high and 31% (9 cases, and 4 with no value); index 31% high and 76% (10 cases, and 7 with no value); dielectric constant κ 4% low and 23% (13 cases, and 1 with no value). Over amorphous materials of all sorts, they were 1% high and 2% for 50 bond lengths, and 1% high and 13% for 53 coordination numbers. The index did no better than predicting no change. No formation energy or thermal conductivity was compared.", "properties": {"Young's modulus": {"bar": "missed, with an error in a change of 31%, against a bar of 22% and 143% for predicting no change", "least_change_taken_as_resolved": "37%"}, "dielectric constant κ": {"bar": "missed, with an error in a change of 23%, against a bar of 15% and 40% for predicting no change", "least_change_taken_as_resolved": "27%"}, "mean bond length": {"bar": "missed, with an error in a change of 2.7% among films, against a bar of 2% and 22% for predicting no change", "least_change_taken_as_resolved": "4%"}, "mean coordination number": {"bar": "missed, with an error in a change of 13% (15% among films), against a bar of 10% and 69% for predicting no change", "least_change_taken_as_resolved": "17%"}}, "failed": {"refractive index": "an error in a change of 76%, against a bar of 3.5% and 18% for predicting no change"}}, "atoms_in_the_cell": {"C": 17, "H": 8, "Si": 80}, "density_g_per_cm3": 2.123, "youngs_modulus_gpa": 107.643, "mean_coordination": 3.907, "mean_bond_length_angstrom": 2.225, "formation_energy_ev_per_atom": 0.269, "pressure_gpa": -4.124, "bulk_modulus_gpa": 57.242, "shear_modulus_gpa": 45.358, "failures": [], "structure_from_the_learned_potential": {"cubic_cell_side_angstrom": 12.436, "positions_angstrom": {"C": [[11.009, 5.916, 1.937], [5.955, 3.388, 0.713], [7.039, 6.366, 0.676], [5.649, 5.783, 5.298], [7.521, 0.985, 1.795], [8.934, 3.821, 1.364], [3.922, 6.005, 12.21], [3.514, 8.626, 1.787], [4.384, 5.735, 2.45], [1.435, 7.018, 2.019], [10.359, 3.547, 4.011], [6.24, 8.09, 3.273], [7.229, 3.242, 3.767], [8.19, 4.065, 6.215], [8.401, 5.962, 3.667], [3.408, 7.61, 4.625], [9.065, 8.364, 1.925]], "H": [[10.235, 4.804, 7.81], [11.749, 7.128, 8.435], [2.869, 9.804, 11.808], [4.396, 3.052, 3.076], [0.718, 11.169, 4.558], [0.858, 10.9, 11.656], [10.069, 11.935, 9.129], [10.805, 11.454, 4.172]], "Si": [[7.182, 4.862, 4.712], [10.98, 2.033, 3.001], [4.22, 4.506, 5.681], [4.058, 8.848, 5.953], [10.748, 7.802, 2.303], [2.273, 8.266, 3.278], [9.697, 4.852, 2.784], [5.831, 12.189, 11.662], [0.521, 11.307, 10.249], [7.645, 1.21, 11.03], [7.043, 10.801, 6.088], [1.514, 3.739, 2.561], [0.663, 9.443, 4.819], [10.743, 5.777, 0.011], [6.884, 10.829, 8.538], [10.64, 11.538, 10.456], [1.452, 9.296, 9.125], [1.603, 3.324, 0.275], [3.205, 5.517, 7.575], [4.884, 1.701, 0.592], [2.589, 1.231, 0.095], [3.484, 9.281, 10.364], [4.576, 7.206, 10.895], [0.194, 5.936, 5.052], [7.829, 8.735, 9.813], [4.947, 6.801, 3.866], [3.335, 0.33, 6.134], [4.633, 11.303, 3.086], [4.764, 2.265, 6.144], [8.392, 5.082, 0.014], [5.856, 0.659, 2.45], [11.298, 7.845, 4.625], [8.695, 9.801, 0.879], [3.209, 6.789, 1.362], [0.175, 3.097, 9.545], [0.364, 8.308, 1.06], [2.563, 11.972, 2.039], [3.068, 4.59, 11.261], [0.615, 2.16, 4.029], [9.789, 9.417, 11.149], [8.629, 2.369, 7.171], [5.235, 9.296, 2.179], [3.601, 4.286, 3.372], [8.822, 12.14, 1.588], [5.97, 7.364, 6.418], [4.776, 11.183, 9.69], [5.405, 5.272, 0.906], [1.696, 0.974, 10.144], [10.913, 3.295, 7.652], [0.32, 7.229, 9.54], [8.815, 5.629, 6.987], [6.431, 10.011, 0.302], [11.733, 3.722, 5.358], [1.885, 9.087, 6.813], [7.317, 0.913, 8.728], [7.423, 2.853, 1.909], [7.687, 7.21, 2.34], [5.187, 1.969, 8.45], [8.164, 0.475, 5.308], [6.866, 3.443, 11.464], [9.688, 0.638, 12.048], [11.888, 3.745, 11.789], [1.716, 0.117, 4.288], [4.793, 11.05, 5.414], [5.122, 5.911, 8.992], [6.623, 7.847, 11.762], [5.038, 3.793, 9.993], [0.309, 5.699, 2.698], [8.802, 2.985, 4.782], [7.215, 8.661, 4.9], [7.233, 6.85, 8.331], [3.429, 0.398, 8.606], [6.309, 1.751, 4.465], [9.057, 7.145, 5.057], [11.564, 7.758, 11.503], [1.614, 5.108, 9.378], [2.261, 9.81, 1.035], [10.344, 2.619, 0.762], [2.193, 6.901, 5.968], [9.847, 0.055, 3.667]]}}, "structure_relaxed_by_dft": {"cubic_cell_side_angstrom": 12.436, "positions_angstrom": {"C": [[11.011, 5.877, 1.934], [5.957, 3.377, 0.729], [7.034, 6.348, 0.644], [5.654, 5.795, 5.302], [7.514, 0.962, 1.769], [8.942, 3.807, 1.37], [3.907, 5.97, 12.192], [3.507, 8.606, 1.756], [4.389, 5.724, 2.433], [1.433, 6.973, 2.0], [10.362, 3.509, 4.052], [6.243, 8.08, 3.235], [7.243, 3.23, 3.792], [8.241, 4.139, 6.275], [8.377, 5.948, 3.656], [3.433, 7.607, 4.591], [9.065, 8.334, 1.903]], "H": [[10.032, 5.789, 7.806], [11.803, 7.135, 8.392], [2.899, 9.836, 11.817], [4.416, 3.051, 3.108], [0.725, 11.57, 4.644], [0.815, 10.859, 11.674], [10.08, 11.922, 9.1], [10.771, 11.464, 4.231]], "Si": [[7.188, 4.855, 4.732], [10.957, 1.996, 3.005], [4.206, 4.528, 5.673], [4.057, 8.856, 5.93], [10.745, 7.769, 2.281], [2.26, 8.196, 3.267], [9.69, 4.83, 2.808], [5.834, 12.183, 11.708], [0.532, 11.305, 10.262], [7.646, 1.186, 11.024], [7.038, 10.818, 6.07], [1.527, 3.716, 2.515], [0.667, 9.014, 4.999], [10.757, 5.733, 0.001], [6.904, 10.855, 8.542], [10.65, 11.535, 10.429], [1.452, 9.273, 9.21], [1.616, 3.271, 0.242], [3.149, 5.546, 7.566], [4.892, 1.705, 0.682], [2.655, 1.189, 0.077], [3.509, 9.278, 10.385], [4.561, 7.191, 10.894], [0.17, 5.869, 5.011], [7.837, 8.73, 9.82], [4.974, 6.79, 3.839], [3.337, 0.362, 6.153], [4.66, 11.269, 3.101], [4.782, 2.284, 6.161], [8.399, 5.064, 0.008], [5.861, 0.642, 2.497], [11.198, 7.729, 4.613], [8.709, 9.811, 0.887], [3.201, 6.748, 1.342], [0.146, 3.024, 9.508], [0.353, 8.281, 1.045], [2.611, 11.982, 2.024], [3.065, 4.542, 11.242], [0.607, 2.187, 3.992], [9.804, 9.421, 11.151], [8.775, 2.462, 7.235], [5.228, 9.285, 2.159], [3.599, 4.284, 3.355], [8.837, 12.121, 1.533], [5.933, 7.426, 6.39], [4.801, 11.194, 9.705], [5.407, 5.247, 0.893], [1.736, 0.966, 10.17], [10.994, 3.247, 7.683], [0.332, 7.176, 9.54], [8.781, 5.779, 7.004], [6.438, 9.983, 0.296], [11.737, 3.653, 5.418], [1.95, 9.135, 6.907], [7.375, 0.92, 8.69], [7.45, 2.818, 1.923], [7.688, 7.19, 2.301], [5.23, 1.96, 8.45], [8.086, 0.437, 5.231], [6.884, 3.425, 11.471], [9.706, 0.636, 12.022], [11.904, 3.717, 11.766], [1.741, 0.189, 4.279], [4.78, 11.066, 5.426], [5.083, 5.923, 8.97], [6.604, 7.844, 11.738], [5.051, 3.792, 9.988], [0.308, 5.646, 2.67], [8.801, 3.012, 4.866], [7.176, 8.698, 4.853], [7.145, 6.923, 8.306], [3.454, 0.392, 8.628], [6.287, 1.758, 4.473], [8.959, 7.168, 5.05], [11.552, 7.728, 11.489], [1.588, 5.051, 9.372], [2.238, 9.784, 1.074], [10.362, 2.605, 0.758], [2.152, 6.909, 5.88], [9.814, 0.017, 3.629]]}}, "run_times": ["melt and quenches on learned NEPs in LAMMPS, and an anneal on PET-MAD-S 1.6, 6 runs (105 to 110 atoms): 4,330 to 6,357 s each on 4 vCPUs (AMD EPYC).", "r²SCAN+rVV10 relaxation in VASP, 6 runs (105 to 110 atoms): 537 to 1,399 s each on 16 vCPUs (AMD EPYC, Intel Xeon).", "r²SCAN response to a field in VASP, 2 runs (105 to 110 atoms): 2,705 to 3,204 s each on 16 vCPUs (AMD EPYC).", "r²SCAN+rVV10 force constants in VASP, 2 runs (105 to 110 atoms): 770 to 898 s each on 16 vCPUs (AMD EPYC).", "r²SCAN+rVV10 elastic constants in VASP, 6 runs (105 to 110 atoms): 700 to 1,825 s each on 16 vCPUs (AMD EPYC, Intel Xeon).", "HSE06 levels in VASP, 4 runs (105 to 110 atoms): 113 to 245 s each on 16 vCPUs (AMD EPYC).", "r²SCAN optical spectrum in VASP, 4 runs (105 to 110 atoms): 811 to 1,117 s each on 16 vCPUs (AMD EPYC).", "r²SCAN response to a field in VASP, with no result, 2 runs: 109 to 146 s each on 16 vCPUs (AMD EPYC)."]}